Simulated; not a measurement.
{"formula": "NaLiNpO4", "space_group": "Imma", "property": "altermagnetism and spin splitting", "method": {"name": "r²SCAN+U (U = 1 eV on Np)", "program": "dft", "known_error": "Its classing of a given order agreed with a second analysis for all 137 antiferromagnets in our tests, so it is as sure as the calculated order and structure."}, "notes": ["The values leave out spin–orbit coupling.", "The remaining notes are on the crystal's structure and ground state.", "The moments on neptunium are the spins alone, without the orbital moment, which opposes the spin and is usually as large or larger. The real moments on neptunium, and their order, may be quite different, or they may vanish.", "With spin–orbit coupling a gap in r²SCAN+U is usually too narrow, so it needn't be nearer the real one than the gap without.", "r²SCAN+U can choose the wrong magnetic order, or give one to a crystal that really has none."], "caution": "Some of these results are doubtful; see the notes after them.", "values": {"is_altermagnet": false, "largest_spin_moment_within_a_sphere_μB": 0.91, "best_other_order_less_best_altermagnet_meV_per_magnetic_atom": -0.5}, "structure": {"cell": {"a": 6.745, "b": 6.989, "c": 7.952}, "sites": [["Na", "4e", 0, 0.25, 0.6115], ["Li", "4c", 0.25, 0.25, 0.25], ["Np", "4a", 0, 0, 0], ["O", "8h", 0, 0.0283, 0.2351], ["O", "8i", 0.1948, 0.25, 0.9981]], "relaxed_in": "r²SCAN+U (U = 1 eV on Np)", "starting_structure": "a calculated one from the Alexandria database"}, "ground_state": {"method": "r²SCAN+U", "program": "dft", "energy_above_hull_meV_per_atom": 43, "magnetic_order": "antiferromagnetic"}, "notes_on_the_results": {"notes": ["In the calculated order, spins are opposed in all of the Np–Np pairs at 3.49 Å. The real crystal's pattern can be another.", "It isn't an altermagnet, since a translation takes one spin's atoms to the other's, which makes the two spins' bands the same at every k-point. Of the orders that were searched, the best altermagnet lies within 0.5 meV per Np of it, which is too close to rank. That compares the best order of each sort on the structure and k-points of the search's rougher runs, and so leaves out what each gains by relaxing."]}}